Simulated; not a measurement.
{"reaction": "ZrCl(NH2)3 → Zr(NH2)3 + Cl", "what": "Loss of Cl from triamidochlorozirconium as a radical, in the gas", "ligands": {"NH2": "amido"}, "about": "Each species is calculated as one uncharged molecule in vacuum, in its lowest form found, whatever its form in a real solid, liquid or vapour. Molecules are chosen to fill series, and some have never been made.", "series": ["Loss of Cl from MCl(NH2)3 as a radical, in the gas", "Loss of X from Zr(NH2)3X as a radical, in the gas", "Loss of Cl from ZrClZ3 as a radical, in the gas", "Loss of Cl from ZrClₙ(NH2)₄₋ₙ as a radical, in the gas"], "method": {"program": "The DFT code, in Gaussian basis sets, with all electrons and scalar relativity (X2C).", "structures": "Shapes, conformers and spins were searched with the learned potential OrbMol-v2. The lowest few of each spin were then relaxed in PBE0-D3(BJ), which also gave the harmonic vibrations. That used x2c-TZVPPall on C and H, and the energies' basis on other atoms.", "energies": "Single points on those structures, each with a search for lower electronic states, in x2c-TZVPPall (quadruple zeta from K on) with added diffuse functions, and with no counterpoise correction. Open shells are unrestricted, and so is a singlet where that lowers it. Each species has the spin that is lowest in ωB97M-V, which is the main method. ωB97M(2) is a double hybrid. Its second-order term can fail badly for a partly filled d shell, above all in the first row.", "CCSD(T)": "On restricted Hartree–Fock orbitals, in x2c-TZVPPall, plus MP2's change on going to x2c-QZVPPall with added diffuse functions. Hf to Hg instead have cc-pwCVTZ-PP and cc-pwCVQZ-PP, with core potentials. The valence is correlated, with any shells just under it, and the rest is frozen. It isn't extrapolated to a complete basis.", "thermal_terms": "An ideal gas at 1 bar, of rigid rotors with PBE0-D3(BJ)'s unscaled harmonic vibrations. The entropy of modes under about 100 cm⁻¹ is damped by Grimme's formula. Only one conformer counts, so entropies and free energies of floppy molecules are rough. All the methods share these terms, and the spin–orbit shift.", "charges_and_bond_orders": "Intrinsic charges and spin populations come from the DFT code's own form of intrinsic atomic orbitals, and bond orders are Wiberg–Mayer indices in similar orbitals.", "spin_orbit_coupling": "Its shift is that of self-consistent two-component PBE0, in a triple-zeta basis with spin–orbit core potentials on heavy atoms. A light degenerate radical has its first-order lowering instead, and a free F, Cl or Br atom has its hydride's shift plus that lowering (an atom's from the DFT code's built-in PBE atom)."}, "check_against_measurements": "This reaction counts as unchecked, as the check had too few cases like it. On 30 measured transition metals' bond enthalpies (nearly all to F, Cl or methyl, and none of them to Zr or Hf), ωB97M-V is off by a mean of 18 kJ/mol (4.8%), and passes the marks that were set beforehand.", "check_of_the_search": "Of 139 random reactions that were searched again, with 2.5 times the effort and other random starts, 0 of 263 species and 2 of 32 saddles came out over 4 kJ/mol lower. The largest fall in a barrier was 41 kJ/mol (13%). The reaction enthalpies moved by a mean of 0.1 kJ/mol (0.04%). That leaves out 1 whose repeat hadn't ended.", "products_less_reactants": {"enthalpy_at_298_K_kJ_per_mol": {"ωB97M-V": 512.2, "PBE0-D3(BJ)": 502.6, "r²SCAN-D4": 507.0, "ωB97M(2)": 507.8, "CCSD(T)": 503.1}, "agreement": "The 5 values agree on its sign. They span 10 kJ/mol, or 2% of ωB97M-V's.", "its_parts_kJ_per_mol": {"ωB97M-V electronic energy": 519.5, "spin–orbit shift": -3.7, "PBE0-D3(BJ) zero-point energy": -6.7, "heating to 298 K": 3.2}, "PBE0-D3(BJ)_entropy_at_298_K_J_per_mol_K": 130, "ωB97M-V_Gibbs_energy_at_1_bar_kJ_per_mol": {"298 K": 473, "500 K": 447, "700 K": 421}, "D3(BJ)_dispersion's_part_of_PBE0's_value_kJ_per_mol": 6.9}, "the_broken_bond_in_PBE0-D3(BJ)": {"ligand": "Cl", "distances_Å": {"Zr–Cl": 2.391}, "bond_order": 0.86, "relaxed_force_constant_N_per_m": 196, "ligand's_intrinsic_charge_e": -0.46, "ligand's_Bader_charge_e": -0.71, "electronic_energy_to_part_the_unrelaxed_fragments_kJ_per_mol": 540, "their_relaxation_afterwards_kJ_per_mol": {"the rest": -31, "the ligand": 0}}, "ceilings_on_the_rate": {"method": "A rough ceiling, as no path was searched: the equilibrium constant, times the rate at which the two products would rejoin if every collision of hard spheres 5 Å across did so, and at most kT/h. A barrier to rejoining, a change of spin or the need to line up makes the real rate lower, perhaps by powers of ten. It's the forward rate alone, in the high-pressure limit, so a small molecule at a reactor's pressure can be far slower, and a surface far faster. The rates aren't checked against measurements, and an error of 10 kJ/mol changes one 8-fold at 300 °C. The methods share their entropies, whose error can be tenfold too, and isn't in the spread.", "200 °C": {"log10_of_the_rate_per_s": {"ωB97M-V": -39.9, "PBE0-D3(BJ)": -38.8, "r²SCAN-D4": -39.3, "ωB97M(2)": -39.4, "CCSD(T)": -38.9}, "spread_across_methods_in_powers_of_ten": 1.1, "in_ωB97M-V": {"set_by": "the products' parting", "ΔH_kJ_per_mol": 512, "log10_of_the_prefactor_of_exp(−ΔH/RT)_per_s": 16.7}}, "300 °C": {"log10_of_the_rate_per_s": {"ωB97M-V": -30.0, "PBE0-D3(BJ)": -29.2, "r²SCAN-D4": -29.6, "ωB97M(2)": -29.6, "CCSD(T)": -29.2}, "spread_across_methods_in_powers_of_ten": 0.9, "in_ωB97M-V": {"set_by": "the products' parting", "ΔH_kJ_per_mol": 512, "log10_of_the_prefactor_of_exp(−ΔH/RT)_per_s": 16.7}}, "400 °C": {"log10_of_the_rate_per_s": {"ωB97M-V": -23.1, "PBE0-D3(BJ)": -22.4, "r²SCAN-D4": -22.7, "ωB97M(2)": -22.8, "CCSD(T)": -22.4}, "spread_across_methods_in_powers_of_ten": 0.7, "in_ωB97M-V": {"set_by": "the products' parting", "ΔH_kJ_per_mol": 512, "log10_of_the_prefactor_of_exp(−ΔH/RT)_per_s": 16.6}}}, "species": [{"species": "ZrCl(NH2)3", "name": "triamidochlorozirconium", "formula": "H6ClN3Zr", "spin": "singlet", "starts_relaxed": {"by the learned potential": 32, "by DFT, until clearly higher": 2}, "in_PBE0-D3(BJ)": {"bonds_to_the_centre": [{"ligand": "Cl", "count": 1, "distances_Å": {"Zr–Cl": 2.391}, "bond_order": 0.86, "relaxed_force_constant_N_per_m": 196, "ligand's_intrinsic_charge_e": -0.46}, {"ligand": "NH2", "count": 3, "distances_Å": {"Zr–N": 2.024}, "bond_order": 1.08, "relaxed_force_constant_N_per_m": 311, "ligand's_intrinsic_charge_e": -0.33}], "angles_degrees": {"Cl–Zr–N": [112], "N–Zr–N": [107]}, "centre's_charge_e": {"intrinsic": 1.46, "Bader": 2.45}, "dipole_moment_D": 2.86, "highest_filled_level_eV": -7.42, "orbital_gap_eV": 6.86, "zero_point_energy_kJ_per_mol": 196.8, "entropy_at_298_K_J_per_mol_K": 394, "strongest_harmonic_infrared_bands_[cm⁻¹,km/mol]": [[460, 207], [492, 229], [640, 399], [1533, 130], [3560, 125]], "atoms_Å": "Zr 0.000 0.000 0.000; Cl -1.648 1.692 0.376; N 0.461 -0.997 1.701; H 1.385 -1.152 2.078; H -0.220 -1.329 2.370; N -0.630 -1.381 -1.340; H -0.632 -2.383 -1.217; H -1.090 -1.161 -2.213; N 1.728 0.773 -0.718; H 2.176 1.603 -0.353; H 2.229 0.472 -1.542"}}, {"species": "Zr(NH2)3", "name": "triamidozirconium", "formula": "H6N3Zr", "spin": "doublet", "⟨S²⟩_in_ωB97M-V": 0.752, "starts_relaxed": {"by the learned potential": 32, "by DFT, until clearly higher": 1}, "in_PBE0-D3(BJ)": {"bonds_to_the_centre": [{"ligand": "NH2", "count": 3, "distances_Å": {"Zr–N": 2.034}, "bond_order": 1.09, "relaxed_force_constant_N_per_m": 298, "ligand's_intrinsic_charge_e": -0.36}], "angles_degrees": {"N–Zr–N": [120]}, "centre's_charge_e": {"intrinsic": 1.08, "Bader": 1.91}, "centre's_intrinsic_spin_population": 1.06, "dipole_moment_D": 0.0, "highest_filled_level_eV": -4.02, "orbital_gap_eV": 3.03, "zero_point_energy_kJ_per_mol": 190.0, "entropy_at_298_K_J_per_mol_K": 359, "strongest_harmonic_infrared_bands_[cm⁻¹,km/mol]": [[444, 251], [640, 388], [1540, 113], [3553, 92], [3643, 57]], "atoms_Å": "Zr 0.000 0.000 0.000; N -0.877 -1.306 1.290; H -1.634 -1.097 1.928; H -0.639 -2.282 1.407; N 1.514 -0.624 -1.207; H 2.015 -0.059 -1.880; H 1.903 -1.558 -1.243; N -0.637 1.930 -0.083; H -0.268 2.655 -0.684; H -1.378 2.341 0.471"}}, {"species": "Cl", "name": "chlorine atom", "formula": "Cl", "smiles": "[Cl]", "spin": "doublet", "⟨S²⟩_in_ωB97M-V": 0.752}], "run_times": ["search over shapes, conformers and spins, with the learned potential OrbMol-v2, 2 runs (10 to 11 atoms): 68 to 70 s each on 4 vCPUs (AMD EPYC).", "PBE0-D3(BJ) relaxations and vibrations, in the DFT code, 3 runs (1 to 11 atoms): 5 to 341 s each on 4 vCPUs (AMD EPYC, Intel Xeon).", "single points in four functionals, with PBE0's charges and bond orders, in the DFT code, 3 runs (1 to 11 atoms): 7 to 117 s each on 4 vCPUs (AMD EPYC, Intel Xeon).", "PBE0 single points without and with spin–orbit coupling, in the DFT code, 3 runs (2 to 11 atoms): 3 to 57 s each on 4 vCPUs (AMD EPYC).", "CCSD(T) in a triple-zeta basis, and MP2 in a quadruple-zeta one, in the DFT code, 2 runs (10 to 11 atoms): 64 to 162 s each on 16 vCPUs (AMD EPYC).", "CCSD(T) in a triple-zeta basis, and MP2 in a quadruple-zeta one, in the DFT code (1 atoms): 4 s on 4 vCPUs (AMD EPYC).", "PBE0-D3(BJ) single points of the two unrelaxed fragments, in the DFT code (10 atoms): 17 s on 4 vCPUs (AMD EPYC)."]}